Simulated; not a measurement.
{"subject": "BAs with Sn on 6.25% of the B sites (2.3×10²¹ cm⁻³)", "series": ["Dopants on 6.25% of the B sites of BAs (2.3×10²¹ cm⁻³)", "Sn on B in BAs"], "host": {"name": "BAs", "space_group": "F-43m", "conventional_vectors_ang": {"a": [4.784, 0.0, 0.0], "b": [0.0, 4.784, 0.0], "c": [0.0, 0.0, 4.784]}, "about": "Its lattice was relaxed beforehand in our DFT code, with r²SCAN.", "conduction_edge_at": "0.80 of the way from Γ to X", "valence_edge_at": "Γ"}, "cell": {"about": "One neutral dopant in a periodic cell with the undoped lattice, so the dopants form an ordered array, all of them substitutional, with no pairs, clusters or compensating defects. It doesn't show whether so much can be dissolved, or how much of it would be active in a real sample. In particular, one neutral dopant can't form a negative DX centre by taking another's electron.", "formula": "B15As16Sn", "nearest_dopants_apart_ang": 8.3, "vectors_ang": [[-4.784, 4.784, 4.784], [4.784, -4.784, 4.784], [4.784, 4.784, -4.784]]}, "structure": {"method": "r²SCAN in VASP 6.6.1 (our patched build), on a k-mesh of 4×4×4, shifted off Γ, with our own optimiser. PBEsol first relaxed 6 starts with no symmetry in a cell of 64 atoms: the dopant on its site, with its neighbours moved out or in, with a bond broken in either of two ways, and shaken. r²SCAN then relaxed the lowest few there, each with the symmetry that it nearly had, and the best once more with no symmetry and a bond stretched. The lowest, and up to three others that might be lower at this concentration, were then relaxed in this cell. A form with less symmetry is taken only if it's lower by about 0.03 eV. In r²SCAN, a dopant whose valence differs from the replaced atom's began with a moment, and unless one is given lost it, or was lower without it. A hybrid's own relaxation, which wasn't run, might trap a carrier that this leaves free.", "site": "B site, beside 4 As", "point_group": "-43m", "keeps_the_site's_symmetry": true, "dopant's_move_ang": 0.0, "bonds_ang": ["As 2.437", "As 2.437", "As 2.437", "As 2.437"], "the_replaced_atom's_bonds_ang": ["As 2.072", "As 2.072", "As 2.072", "As 2.072"], "atoms_near_the_dopant_ang": ["Sn 0.000 0.000 0.000", "As 1.407 -1.407 -1.407", "As -1.407 1.407 -1.407", "As -1.407 -1.407 1.407", "As 1.407 1.407 1.407", "B 0.001 -2.447 2.447", "B 0.001 2.447 -2.447", "B -2.447 0.001 2.447", "B 2.447 2.447 -0.001", "B 2.447 -0.001 2.447", "B -2.447 2.447 0.001", "B -0.001 2.447 2.447", "B -0.001 -2.447 -2.447", "B 2.447 0.001 -2.447", "B 2.447 -2.447 0.001", "B -2.447 -0.001 -2.447", "B -2.447 -2.447 -0.001", "As -1.166 1.166 3.592", "As -1.166 -1.166 -3.592", "As -1.166 -3.592 -1.166", "As -1.166 3.592 1.166", "As 1.166 -3.592 1.166", "As -3.592 -1.166 -1.166", "As 1.166 1.166 -3.592", "As 3.592 1.166 -1.166", "As 3.592 -1.166 1.166", "As 1.166 -1.166 3.592", "As -3.592 1.166 1.166", "As 1.166 3.592 -1.166"]}, "lattice_strain": {"method": "r²SCAN in VASP 6.6.1 (our patched build): the doped cell's stress, less the undoped cell's and corrected for the plane waves' cutoff and the forces left on its atoms, over the host's stiffness. This is the strain that would free the cell, to first order, averaged over the dopant's orientations. It includes the free carriers' own effect. The bands below are at the undoped lattice, and the gap's further change is the undoped host's under this strain, in r²SCAN.", "known_error": "Against measured lattices, for 17 dopants in Si, Ge, diamond, GaAs, GaSb and two oxides, the median error in the strain over the dopants' density was 0.25 Å³, or 9%, with every sign right, which passed our check. In those oxides, Nb's in SrTiO₃ was 1% too large, and Sn's in In₂O₃ 37% too small. It has no layered host.", "mean_linear_strain_percent": 1.857, "linear_strain_over_the_dopants'_density_ang3": 8.14, "gap's_further_change_eV": 0.058}, "bands": {"method": "Each method is a self-consistent run in VASP 6.6.1 (our patched build) on the structure above, with a Gaussian smearing of 0.08 eV and no spin–orbit coupling. Our own script unfolds its orbitals by projecting them on the host's Bloch states. A doped cell's band edge is where most of the weight of the host's edge state has gone, so the dopant's own states may lie in the gap beyond it. Where the dopant splits degenerate states, an edge or valley is the mean of those that fold onto one k-point of the cell. Changes are from the same cell with no dopant, and an edge's own shift is against the mean potential at the cores of the host's atoms beyond the dopant's neighbours. A share on an atom is that of the weight within all the atoms' spheres. Carriers count as free where over half of their orbital (or 35%, if that gives a whole number of them) lies on the host's few states nearest the edge, or nearly all on its nearest dozen, and the edge itself holds some. Two filled orbitals that share one such state evenly count as one. The plane waves reach 330 eV, with the PAW files As_GW, B_GW and Sn_d. The undoped host's Fermi surface for that many carriers comes from fine k-meshes of its primitive cell, in the same method, at 0 K, and gives the rigid bands' values. The unfolded band's shift and slope at 4 pairs of k-points then give the values with the dopant, and those with the same carriers in a uniform background in its place. Those points lie away from the array's Bragg planes, on HSE06's surface for the nearest of 0.5, 1, 2 or 3 carriers in the cell. An ordered array also slows an orbital just by mixing in the host's states that it folds nearby, as a random alloy wouldn't. So the slope is divided by that which the same mixture of up to 14 of the nearest would have in the rigid bands. The Fermi level and the edges keep the array's repulsion between those states, except among nearly level ones, whose mean is taken. The optical mass is ne²/ε₀ωp², with ωp unscreened, so a measured plasma edge lies lower by about √ε∞. It has no enhancement by phonons. None of these functionals has the carriers' dynamical screening, which narrows a real doped crystal's gap, and only the hybrid has part of their exchange.", "known_error": "The masses missed our check against measured plasma energies: for 10 pairs of host and dopant, HSE06's median error was 32%, and the meta-GGAs' 19 to 34%. In HSE06, Mo in In₂O₃ got no mass, and counts as a miss. P in Ge was within 1%, Sn in In₂O₃ about 10% too light, C in GaAs 45% too heavy, and Nb in SrTiO₃ 65% too light. Two labs' masses for Al in ZnO themselves differ by a factor of 1.8. The rise of the absorption edge, or of the Fermi level over the valence edge, missed our check: for 10 donors in oxides and GaN, HSE06's was always above the measured one, by a median of 0.24 eV, or 82%, and the meta-GGAs' by 0.23 to 0.29 eV. It had the right order in 39 of the 41 pairs of one lab's samples that differ by over 0.05 eV. The gap's narrowing by carriers missed our check: for Si in β-Ga₂O₃ and Zn in GaAs, HSE06 gave only about 12% of that inferred from measurements, and the meta-GGAs about 5%. In our tests on F in ZnO and Al in Si, a cutoff of 620 eV with finer grids moved the meta-GGAs' change of gap, Fermi level and mass by at most 1%. For Al in 54 atoms of Si, a finer k-mesh moved HSE06's by 3%, 1% and under 1%. The array's shape matters. For 147 dopants in two shapes of cell, scaled to one concentration, r²SCAN's change of gap differed by a median of 0.012 eV (28% of it), and for one in ten by over 0.04 eV, or more than its own size. Between two shapes of cell, for 120 donors and acceptors in r²SCAN, the dopant's effect on the Fermi level differed by a median of 0.006 eV (2% of its depth), and for one in ten by over 0.04 eV (9%). Its effect on the mass differed by under 4% of the mass for nine in ten.", "HSE06, a screened hybrid": {"k_mesh": "3×3×3, through Γ", "spin": "It was run without spin.", "outcome": "Each dopant gives 1 free electron to the host's conduction band, or 2.3×10²¹ cm⁻³.", "undoped_gap_eV": 1.82, "gap_change_eV": -0.278, "conduction_edge": {"shift_eV": -0.254, "weight_kept_percent": 93, "on_the_dopant_percent": 10.0}, "valence_edge": {"shift_eV": 0.023, "weight_kept_percent": 92, "on_the_dopant_percent": 6.4}, "free_electrons": {"with_the_dopant": {"fermi_level_above_the_conduction_edge_eV": 0.451, "fermi_level_above_the_valence_edge_eV": 1.993, "optical_mass_in_electron_masses": 0.393, "unscreened_plasma_energy_eV": 2.83}, "undoped_in_a_uniform_background": {"gap_change_eV": -0.066, "fermi_level_above_the_conduction_edge_eV": 0.459, "optical_mass_in_electron_masses": 0.384, "unscreened_plasma_energy_eV": 2.86}, "undoped_with_rigid_bands": {"fermi_level_above_the_conduction_edge_eV": 0.45, "optical_mass_in_electron_masses": 0.391, "unscreened_plasma_energy_eV": 2.84, "states_at_the_fermi_level_per_eV_cm3": 9.2e+21}}, "band_at_the_fermi_surface": {"slope_over_the_undoped_band's": 0.99, "at_each_pair_of_k_points": [0.95, 1.0, 1.0, 1.01], "with_only_the_seven_nearest_put_down_to_the_array": 0.99, "with_the_array's_own_slowing": 0.94, "weight_kept_percent": 85, "on_the_dopant_percent": 10.0, "mostly_in_its_shell": "s", "on_the_replaced_atom_when_undoped_percent": 2.8}, "notes": ["The dopant's effect on the Fermi level's depth is uncertain. Against the uniform background it's -0.01 eV by the sampled k-points, but -0.12 eV by the two cells' own k-meshes, of a depth of 0.45 eV."]}, "r²SCAN, a meta-GGA": {"k_mesh": "6×6×6, shifted off Γ", "spin": "It was run without spin.", "outcome": "Each dopant gives 1 free electron to the host's conduction band, or 2.3×10²¹ cm⁻³.", "undoped_gap_eV": 1.364, "gap_change_eV": -0.215, "conduction_edge": {"shift_eV": -0.198, "weight_kept_percent": 93, "on_the_dopant_percent": 9.8}, "valence_edge": {"shift_eV": 0.016, "weight_kept_percent": 92, "on_the_dopant_percent": 6.3}, "free_electrons": {"with_the_dopant": {"fermi_level_above_the_conduction_edge_eV": 0.435, "fermi_level_above_the_valence_edge_eV": 1.584, "optical_mass_in_electron_masses": 0.411, "unscreened_plasma_energy_eV": 2.77}, "undoped_in_a_uniform_background": {"gap_change_eV": -0.019, "fermi_level_above_the_conduction_edge_eV": 0.442, "optical_mass_in_electron_masses": 0.402, "unscreened_plasma_energy_eV": 2.8}, "undoped_with_rigid_bands": {"fermi_level_above_the_conduction_edge_eV": 0.44, "optical_mass_in_electron_masses": 0.402, "unscreened_plasma_energy_eV": 2.8, "states_at_the_fermi_level_per_eV_cm3": 9.4e+21}, "rigid_bands'_change_with_spin_orbit_coupling": {"fermi_level's_depth_eV": 0.0, "optical_mass_percent": 0}}, "band_at_the_fermi_surface": {"slope_over_the_undoped_band's": 0.98, "at_each_pair_of_k_points": [0.93, 0.98, 0.99, 1.0], "with_only_the_seven_nearest_put_down_to_the_array": 0.97, "with_the_array's_own_slowing": 0.93, "weight_kept_percent": 85, "on_the_dopant_percent": 9.6, "mostly_in_its_shell": "s", "on_the_replaced_atom_when_undoped_percent": 2.8}, "notes": ["The dopant's effect on the Fermi level's depth is uncertain, as another method's note shows."]}, "TASK, a meta-GGA made for band gaps": {"k_mesh": "6×6×6, shifted off Γ", "spin": "It was run without spin.", "outcome": "Each dopant gives 1 free electron to the host's conduction band, or 2.3×10²¹ cm⁻³.", "undoped_gap_eV": 1.574, "gap_change_eV": -0.256, "conduction_edge": {"shift_eV": -0.225, "weight_kept_percent": 91, "on_the_dopant_percent": 10.0}, "valence_edge": {"shift_eV": 0.031, "weight_kept_percent": 92, "on_the_dopant_percent": 6.0}, "free_electrons": {"with_the_dopant": {"fermi_level_above_the_conduction_edge_eV": 0.461, "fermi_level_above_the_valence_edge_eV": 1.779, "optical_mass_in_electron_masses": 0.392, "unscreened_plasma_energy_eV": 2.83}, "undoped_in_a_uniform_background": {"gap_change_eV": -0.039, "fermi_level_above_the_conduction_edge_eV": 0.468, "optical_mass_in_electron_masses": 0.385, "unscreened_plasma_energy_eV": 2.86}, "undoped_with_rigid_bands": {"fermi_level_above_the_conduction_edge_eV": 0.464, "optical_mass_in_electron_masses": 0.386, "unscreened_plasma_energy_eV": 2.85, "states_at_the_fermi_level_per_eV_cm3": 8.9e+21}}, "band_at_the_fermi_surface": {"slope_over_the_undoped_band's": 0.99, "at_each_pair_of_k_points": [0.94, 0.99, 0.99, 1.0], "with_only_the_seven_nearest_put_down_to_the_array": 0.98, "with_the_array's_own_slowing": 0.93, "weight_kept_percent": 83, "on_the_dopant_percent": 9.8, "mostly_in_its_shell": "s", "on_the_replaced_atom_when_undoped_percent": 2.8}, "notes": ["The dopant's effect on the Fermi level's depth is uncertain, as another method's note shows."]}, "LAK, a meta-GGA made for gaps and bonding": {"k_mesh": "6×6×6, shifted off Γ", "spin": "It was run without spin.", "outcome": "Each dopant gives 1 free electron to the host's conduction band, or 2.3×10²¹ cm⁻³.", "undoped_gap_eV": 1.714, "gap_change_eV": -0.253, "conduction_edge": {"shift_eV": -0.211, "weight_kept_percent": 91, "on_the_dopant_percent": 10.0}, "valence_edge": {"shift_eV": 0.042, "weight_kept_percent": 91, "on_the_dopant_percent": 6.8}, "free_electrons": {"with_the_dopant": {"fermi_level_above_the_conduction_edge_eV": 0.432, "fermi_level_above_the_valence_edge_eV": 1.892, "optical_mass_in_electron_masses": 0.425, "unscreened_plasma_energy_eV": 2.72}, "undoped_in_a_uniform_background": {"gap_change_eV": -0.019, "fermi_level_above_the_conduction_edge_eV": 0.437, "optical_mass_in_electron_masses": 0.418, "unscreened_plasma_energy_eV": 2.75}, "undoped_with_rigid_bands": {"fermi_level_above_the_conduction_edge_eV": 0.436, "optical_mass_in_electron_masses": 0.418, "unscreened_plasma_energy_eV": 2.74, "states_at_the_fermi_level_per_eV_cm3": 9.3e+21}}, "band_at_the_fermi_surface": {"slope_over_the_undoped_band's": 0.98, "at_each_pair_of_k_points": [0.94, 0.99, 0.99, 1.0], "with_only_the_seven_nearest_put_down_to_the_array": 0.98, "with_the_array's_own_slowing": 0.93, "weight_kept_percent": 84, "on_the_dopant_percent": 10.0, "mostly_in_its_shell": "s", "on_the_replaced_atom_when_undoped_percent": 2.7}, "notes": ["The dopant's effect on the Fermi level's depth is uncertain, as another method's note shows."]}, "agreement": "The methods agree on the number of free carriers. At the undoped lattice the gap narrows in HSE06, r²SCAN, TASK and LAK. Against the rigid bands', the optical mass changes by no more than 8% in HSE06, r²SCAN, TASK and LAK."}, "run_times": ["PBEsol relaxation of a doped cell in VASP, 6 runs (64 atoms): 181 to 337 s each on 8 vCPUs (AMD EPYC, Intel Xeon).", "r²SCAN relaxation of a doped cell in VASP (64 atoms): 356 s on 16 vCPUs (AMD EPYC).", "r²SCAN relaxation of a doped cell in VASP (64 atoms): 733 s on 32 vCPUs (AMD EPYC).", "r²SCAN relaxation of a doped cell in VASP (32 atoms): 171 s on 8 vCPUs (AMD EPYC).", "r²SCAN bands of the doped cell in VASP (32 atoms): 215 s on 8 vCPUs (Intel Xeon).", "r²SCAN stress of the doped cell in VASP (32 atoms): 243 s on 8 vCPUs (Intel Xeon).", "r²SCAN stress of the undoped cell in VASP (32 atoms): 250 s on 8 vCPUs (AMD EPYC).", "r²SCAN bands of the undoped cell in VASP (32 atoms): 164 s on 8 vCPUs (AMD EPYC).", "r²SCAN bands of the undoped cell with carriers in a uniform background in VASP (32 atoms): 235 s on 8 vCPUs (AMD EPYC).", "TASK bands of the doped cell in VASP (32 atoms): 177 s on 8 vCPUs (AMD EPYC).", "TASK bands of the undoped cell in VASP (32 atoms): 152 s on 8 vCPUs (AMD EPYC).", "TASK bands of the undoped cell with carriers in a uniform background in VASP (32 atoms): 205 s on 8 vCPUs (Intel Xeon).", "LAK bands of the doped cell in VASP (32 atoms): 207 s on 8 vCPUs (AMD EPYC).", "LAK bands of the undoped cell in VASP (32 atoms): 223 s on 8 vCPUs (Intel Xeon).", "LAK bands of the undoped cell with carriers in a uniform background in VASP (32 atoms): 245 s on 8 vCPUs (AMD EPYC).", "HSE06 bands of the doped cell in VASP (32 atoms): 706 s on 32 vCPUs (Intel Xeon).", "HSE06 bands of the undoped cell in VASP (32 atoms): 445 s on 32 vCPUs (AMD EPYC).", "HSE06 bands of the undoped cell with carriers in a uniform background in VASP (32 atoms): 426 s on 32 vCPUs (AMD EPYC)."]}